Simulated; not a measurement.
{"formula": "Ni5RhZn6", "space_group": "Cmmm", "property": "plasma frequency and Fermi velocity", "method": {"name": "r²SCAN", "program": "The DFT code and BoltzTraP2 26.3.1", "known_error": "In our tests on 28 metals, its plasma frequencies missed the measured ones by 13% in the median and were mostly too high, most of all in the magnets Fe and FeSn, at 1.7 and 2.6 times the measured."}, "notes": ["BoltzTraP2 interpolated the bands from 4450 irreducible k-points. The sums over the Fermi surface are at 300 K, without spin–orbit coupling. The plasma frequency is Drude's, unscreened. All electrons are taken to have one mean free path λ, which isn't calculated. Correlations that make electrons heavier are left out."], "structure": {"cell": {"a": 4.023, "b": 12.074, "c": 5.868}, "sites": [["Ni", "2a", 0, 0, 0], ["Ni", "4i", 0, 0.3331, 0], ["Ni", "4j", 0, 0.3325, 0.5], ["Rh", "2d", 0, 0, 0.5], ["Zn", "4l", 0, 0.5, 0.2413], ["Zn", "8n", 0, 0.1696, 0.2463]], "relaxed_in": "r²SCAN", "starting_structure": "a calculated one from the Alexandria database"}, "values": {"plasma_frequency_eV": 4.97, "rms_fermi_velocity_1e5_m_per_s": 5.5, "resistivity_times_mean_free_path_1e-16_ohm_m2": 12.5, "lowest_plasma_frequency_eV": 4.88, "highest_plasma_frequency_eV": 5.03, "resistivity_times_mean_free_path_along_best_axis_1e-16_ohm_m2": 11.5, "resistivity_times_mean_free_path_along_worst_axis_1e-16_ohm_m2": 13.5}, "ground_state": {"method": "r²SCAN", "program": "dft", "energy_above_hull_meV_per_atom": 5, "magnetic_order": "none"}, "notes_on_the_results": {"notes": ["The plasma frequency is 5.03 eV along a, 5.00 along c and 4.88 along b, with a root mean square of 4.97. On their own k-mesh, these sums have 0.37 states per eV and atom at the Fermi level.", "The resistivity times λ is 11.5 × 10⁻¹⁶ Ω m² along c, 12.6 along a and 13.5 along b, with a harmonic mean of 12.5."]}, "run_times": {"this_property": ["r²SCAN single point with band energies, 14 runs (12 atoms, 320 k-points): from 11 s (bands at 99 k-points) to 29 s (bands at 890 k-points) on 16 vCPUs (AMD EPYC), summing to 5.2 min.", "BoltzTraP2, band interpolation and Boltzmann transport, 4 runs (12 atoms): from 9 s (8 bands, 622 irreducible k-points) to 22 s (8 bands, 1,632 irreducible k-points) on 4 vCPUs (AMD EPYC), summing to 56 s.", "BoltzTraP2, band interpolation and Boltzmann transport (12 atoms, 8 bands, 4,450 irreducible k-points): 87 s on 32 vCPUs (AMD EPYC).", "Together these used 2.2 vCPU-hours."]}}